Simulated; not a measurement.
{"formula": "Mo4Cr5", "space_group": "I4/mmm", "property": "relaxed structure and formation energy", "method": {"name": "r²SCAN", "program": "dft", "known_error": "On magnetic metals in our tests, it missed measured formation enthalpies by 0.08 eV per atom and volumes by 2% on average. Its competing phases and elements may have used any of our builds. Put on one zero, their energies agreed within 0.13 meV per atom in nine of ten, but about one magnetic run in fifty ended in another state."}, "notes": ["A learned potential took the relaxation's first steps, and DFT finished it. No distortion of lower symmetry was looked for, except any that an order of spins or orbitals brings, so the crystal may be unstable against one.", "The hull is built from a list of measured and predicted phases of these elements, in the same method. Most of those were relaxed by a learned potential and then loosely by DFT, which in a few left the potential's cell as it was.", "In our tests the cohesive energies of 22 transition metals missed by 0.4 eV per atom on average, and a compound carries its elements' errors in proportion.", "The states at the Fermi level are averaged over about 0.1 eV.", "A label such as Cr1 counts that element's sites, in the structure's order.", "The formation energy is relative to bcc Mo and antiferromagnetic bcc Cr.", "Our list of phases has no other structure of this formula, so none was compared.", "r²SCAN puts the magnetic metals Cr, Fe and Co too low in energy beside many of their compounds, so one that has been made can seem unstable, most of all where that element is among its competing phases. In our tests, the formation energies of CoSb, Co₂P, Zr₂Co, HfCo₂, FeGe, FeSi and Cr₃Si lay about 0.1 to 0.2 eV per atom above measured ones, but those of Pt's alloys with Cr or Fe (CrPt₃, FePt, FePt₃ and Fe₃Pt) lay about as far below.", "r²SCAN can give a metal moments that are too large, or that the real one lacks, and can choose the wrong order.", "r²SCAN's large moments on Cr made several metals' volumes over 5% too large in our tests."], "values": {"formation_energy_eV_per_atom": 0.121, "energy_above_hull_meV_per_atom": 121, "cohesive_energy_eV_per_atom": 4.32, "band_gap_eV": 0.0, "states_at_fermi_level_per_eV_per_atom": 0.27, "unenhanced_sommerfeld_coefficient_mJ_per_K2_per_mol_of_atoms": 0.64, "density_g_per_cm3": 8.39, "volume_Å3_per_atom": 14.15, "magnetic_order": "antiferromagnetic", "kind_of_order_is_decided_in_this_method": true, "net_moment_μB_per_formula_unit": 0.0, "dimensions_of_bonding": 3, "is_polar": false, "nearest_neighbours_Å": {"Cr–Cr": 2.62, "Mo–Cr": 2.62}, "neighbours": {"Mo": "7 Cr (4 at 2.62, 1 at 3.01 and 2 at 3.06 Å) and 7 Mo (4 at 2.68, 2 at 3.06 and 1 at 3.10 Å)", "Cr1": "10 Cr (8 at 2.62 and 2 at 3.06 Å) and 4 Mo at 3.01 Å", "Cr2": "6 Mo (4 at 2.62 and 2 at 3.06 Å) and 8 Cr (4 at 2.62 to 2.68 and 4 at 3.01 to 3.06 Å)"}, "lowest_mixture_of_other_formulas": [{"formula": "Cr", "share_of_atoms": 0.556}, {"formula": "Mo", "share_of_atoms": 0.444}], "energy_above_that_mixture_meV_per_atom": 121}, "structure": {"cell": {"a": 9.122, "c": 3.061}, "sites": [["Mo", "8i", 0.3299, 0, 0], ["Cr", "2a", 0, 0, 0], ["Cr", "8h", 0.3351, 0.3351, 0]], "relaxed_in": "r²SCAN", "before_relaxation": {"source": "a calculated one from the Alexandria database", "space_group": "I4/mmm", "cell": {"a": 9.004, "c": 3.023}, "sites": [["Mo", "8i", 0.3237, 0, 0], ["Cr", "2a", 0, 0, 0], ["Cr", "8h", 0.3368, 0.3368, 0]]}}, "notes_on_the_results": {"notes": ["Its electrons could fill whole bands, but these overlap the next by at least 0.77 eV."]}, "run_times": {"relaxation_and_ground_state": ["The learned potential PET-OMat, first guess at the structure, which DFT may not use (9 atoms): 11 s on 4 vCPUs (AMD EPYC).", "r²SCAN single point, 18 runs (spin-polarised): from 29 s (9 atoms, 81 k-points) to 11 min (18 atoms, 160 k-points, light settings) on 4 vCPUs, summing to 68 min.", "r²SCAN single point, 4 runs (spin-polarised, light settings): from 45 s (9 atoms, 375 k-points) to 2.4 min (18 atoms, 160 k-points) on 16 vCPUs (AMD EPYC), summing to 6.7 min.", "r²SCAN relaxation, 3 runs (9 atoms, 375 k-points): from 16 s (7 steps) to 45 s (spin-polarised, 8 steps) on 4 vCPUs, summing to 80 s.", "r²SCAN relaxation (18 atoms, 144 k-points, spin-polarised, 7 steps): 14 s on 16 vCPUs (AMD EPYC).", "r²SCAN single point, 10 runs: from 8 s (9 atoms, 375 k-points, spin-polarised, light settings) to 83 s (18 atoms, 160 k-points, spin-polarised, light settings) on 4 vCPUs, summing to 5.2 min.", "r²SCAN single point, with its SCF unconverged, 3 runs (spin-polarised, light settings): from 3.0 min to 9.8 min (both of those: 18 atoms, 160 k-points) on 4 vCPUs (Intel Xeon), summing to 16 min.", "r²SCAN single point with band energies (18 atoms, 352 k-points, bands at 114 k-points, spin-polarised): 25 s on 16 vCPUs (AMD EPYC).", "Together these used 8.0 vCPU-hours."]}}